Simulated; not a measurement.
{"formula": "SmVO3", "space_group": "Pnma", "property": "lattice thermal conductivity", "of": {"temperature_K": 300}, "method": {"name": "the phonons' Boltzmann equation with three-phonon, four-phonon and isotope scattering but none by spins, and wave-like tunnelling between branches, on forces from r²SCAN+U", "program": "Our DFT code, phono3py 4.13 and FourPhonon 1.3, with our own scripts for the force constants", "known_error": "Our test against measurement left out runs that failed such a check."}, "notes": ["The crystal is taken as perfectly ordered, and any mixing of its elements on one kind of site, as in a solid solution, would usually lower the conductivity, and greatly if their masses differ widely.", "The forces are those of the antiferromagnetic state that was calculated, at 0 K. Heat that the spins carry is left out, and so is their scattering of phonons. That scattering would lower the lattice's part, above all where the spins are disordered. In our test at 300 K, MnF₂, MnO and MnTe, and NiO and Fe₂O₃ with a U, came out at 0.7 to 1.4 times their measured conductivities, but Cr₂O₃ at 3.4 times.", "The 4f levels of Sm, which scatter phonons and hold heat in a real crystal, are left out.", "An element's sites are numbered in the order in which the structure lists them.", "Wavevectors q are in the reciprocal axes of the conventional cell.", "Our tests of these vibrations against measurement had no crystal with a partly filled 4f shell in the core.", "The remaining notes are on the crystal's structure and ground state.", "Sm is calculated as trivalent, with its 4f electrons held in the core, so their moment and levels are left out. Its PAW file is pslibrary's, regenerated with an added f projector that was set by agreement with VASP.", "Sm's empty 4f level may really lie below the conduction band, and narrow the gap.", "In our tests on oxides, the gap in r²SCAN with a U missed measured ones by 0.5 eV on average, and was about as often too wide as too narrow.", "r²SCAN+U can choose the wrong magnetic order, or give one to a crystal that really has none."], "caution": "Some of these results are doubtful; see the notes after them.", "values": {"conductivity_W_per_m_K": null}, "structure": {"cell": {"a": 5.644, "b": 7.635, "c": 5.398}, "sites": [["Sm", "4c", 0.0628, 0.25, 0.4809], ["V", "4a", 0, 0, 0], ["O", "4c", 0.4714, 0.25, 0.5988], ["O", "8d", 0.2077, 0.5513, 0.693]], "relaxed_in": "r²SCAN+U (U = 1 eV on V)", "starting_structure": "a calculated one from the Materials Project"}, "ground_state": {"method": "r²SCAN+U", "program": "our DFT code", "energy_above_hull_meV_per_atom": 0, "magnetic_order_without_4f_moments": "antiferromagnetic"}, "notes_on_the_results": {"notes": ["The conductivity isn't settled, since the fitted force constants miss the cubic forces by 25.6%, where the limit is 25%. That is a failure of the fit, which in a magnet or a metal can come of the electrons changing their state as the atoms move.", "The solution itself came to 6.98 W/(m K), as a mean over directions. That and the figures below may be far off, and count as no values. The force constants were fitted to the forces in 70 randomly displaced supercells, with Born charges found by perturbation theory in our DFT code with PBEsol+U, on the crystal as relaxed in that, with a U of 2.4 eV on V.", "By direction, the solution came to 6.77 W/(m K) along a, 7.44 along b and 6.72 along c.", "The heat capacity is 2.81 MJ/(m³ K). In displacements as large as classical thermal motion's, the cubic forces are 15% of the harmonic ones. The strongest bonds set that figure, which says little of a loosely held atom. Over all the modes, most of which carry little heat, the phonons' widths are on average 1.8% of their frequencies. Four-phonon collisions make 4% of the scattering of those that carry the heat.", "Half of the heat is carried by phonons below 64 cm⁻¹, and nine tenths below 246, in a spectrum that reaches 700. Half is carried by free paths of over 58 nm, in modes that hold 0.52% of the heat capacity. Half is carried by phonons that are faster than 3.0 km/s, and half by those that live longer than 19 ps. These medians follow whichever modes still carry the heat, so more scattering can raise them.", "By frequency, in steps of 50 cm⁻¹ from zero, the shares of the heat are 32, 48, 5, 1, 4, 3 and 2%, with 4% above 350. By branch, counted from the lowest at each wavevector, the first 6 carry 22, 25, 30, 2, 1 and 1%, and the other 54 together 19%.", "These are the 8 modes with the largest shares of the heat on this mesh of 315 wavevectors, each with its number of equivalent wavevectors, its frequency, speed and lifetime, and their joint share: branch 3 at q = (0, 0, 1/9), ×2, 44 cm⁻¹, 6.2 km/s, 76 ps, 7.2%; branch 3 at q = (1/7, 0, 0), ×2, 52 cm⁻¹, 5.6 km/s, 46 ps, 5.0%; branch 3 at q = (1/7, 0, 1/9), ×4, 68 cm⁻¹, 5.6 km/s, 21 ps, 3.5%; branch 3 at q = (1/7, 1/5, 0), ×4, 79 cm⁻¹, 5.4 km/s, 20 ps, 3.3%; branch 3 at q = (0, 1/5, 1/9), ×4, 70 cm⁻¹, 5.5 km/s, 19 ps, 3.2%; branch 3 at q = (0, 1/5, 0), ×2, 57 cm⁻¹, 6.0 km/s, 22 ps, 2.8%; branch 3 at q = (1/7, 1/5, 1/9), ×8, 87 cm⁻¹, 4.6 km/s, 12 ps, 2.6%; branch 2 at q = (1/7, 0, 1/9), ×4, 39 cm⁻¹, 3.5 km/s, 34 ps, 2.2%. The modes nearest Γ also stand for the longer waves that the mesh misses, so their shares, and those of the lowest frequencies, depend on the mesh.", "It would be 4% higher without four-phonon scattering, 2% higher with one isotope of each element, and the same by relaxation times, which treat every collision as resisting the flow. Tunnelling between modes gives 6% of it, or 0.42 W/(m K), which is left out of the shares of the heat above. Our own correction for the longest sound waves, which phono3py's mesh samples poorly, gives 17% of the conductivity. In grains of 100 nm, whose walls scatter every phonon, it is 4.31 W/(m K), or 62% as much. That includes 0.42 W/(m K) of tunnelling, which was calculated again with the walls' scattering added to the modes' widths. Of the heat in those grains, tunnelling aside, half is carried below 76 cm⁻¹ and nine tenths below 305, and the lowest three branches carry 62%. With tunnelling, the conductivity within such a grain is 4.08 W/(m K) along a, 4.92 along b and 3.93 along c. Tunnelling isn't calculated again for the mean values without four-phonon scattering and with one isotope of each element, but is held at 0.42 W/(m K).", "By the fitted force constants, the lowest optical mode at Γ is 89 cm⁻¹, moving the atoms mostly along b, with 88% of its kinetic energy on Sm; and the lowest mode of the waves that double the cell, at q = (0, 1/2, 0), is 69 cm⁻¹, moving the atoms mostly along c, with 71% of its kinetic energy on Sm, 14% on O (10% on O2) and 14% on V. A mode can be low because its atoms are heavy, so these shares needn't show which atom is held most loosely.", "A separate calculation of its harmonic spectrum, by frozen waves, found no imaginary mode at its own wavevectors."]}, "run_times": {"this_property": ["Drawing of randomly displaced supercells: 2 s on 4 vCPUs (AMD EPYC).", "Our DFT code, r²SCAN+U single point, 74 runs (spin-polarised): from 48 s (60 atoms, 12 k-points) to 9.7 min (100 atoms, 2×2×2 k-mesh) on 16 vCPUs (AMD EPYC), summing to 3.1 h.", "Our DFT code, PBEsol+U single point, 5 runs (20 atoms, spin-polarised): from 12 s (24 k-points, light settings) to 56 s (180 k-points) on 4 vCPUs, summing to 2.1 min.", "Our DFT code, PBEsol+U search for the lowest filling of the orbitals, 2 runs (20 atoms, 18 k-points, spin-polarised, light settings): 34 s to 2.8 min each on 4 vCPUs.", "Our DFT code, PBEsol+U relaxation (20 atoms, 36 k-points, spin-polarised, 7 steps): 89 s on 4 vCPUs (AMD EPYC 9R45).", "Our DFT code, PBEsol+U single point with band energies, 2 runs (20 atoms, 180 k-points, spin-polarised): 26 s (bands at 30 k-points) and 43 s (bands at 101 k-points) on 16 vCPUs.", "Our DFT code, PBEsol+U single point with band energies (20 atoms, 180 k-points, bands at 61 k-points, spin-polarised): 9 s on one H100 GPU.", "Our DFT code, PBEsol+U DFPT permittivity and Born charges with their ground state (20 atoms, 96 k-points, 384-point k-mesh for the field's response in a reduced basis, spin-polarised): 6.1 min on 16 vCPUs (AMD EPYC).", "phono3py and FourPhonon, phonon Boltzmann transport with three-phonon scattering and randomly sampled four-phonon processes, after a fit of force constants to given forces (20 atoms, 315 three-phonon q-points): 6.8 min on 16 vCPUs (AMD EPYC).", "Together these used 54 vCPU-hours and 9 s of an H100."]}}